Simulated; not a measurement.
{"material": "amorphous Zr₆₃Si₂₂Hf₁₅ oxynitride with 11% N", "family": "amorphous high-κ oxides", "design": {"base": "Zr", "second": "Si", "second_percent": 22, "third": "Hf", "third_percent": 15, "fourth": null, "fourth_percent": 0, "nitrogen": 11}, "nominal_atomic_percent": {"Hf": 5.18, "N": 7.2, "O": 58.27, "Si": 7.6, "Zr": 21.76}, "method": "One cell of this glass, which learned potentials quenched from the melt and DFT then relaxed. One cell's values scatter about the glass's. Springs kept the hot anions from pairing. So fast a quench leaves more disorder than a real glass has, and the composition may really crystallise or unmix. VASP then calculated the cells in r²SCAN+rVV10 at one k-point, without spin. A cell counts as relaxed if no force is over 0.15 eV/Å. A learned potential proposes how the ions follow a strain or a field, and directions in which it slides are pinned. That can leave one cell's modulus a fifth too high. The moduli are Voigt's averages, an upper bound. Neighbours are counted within 1.32 times the cation's usual distance to its three nearest anions, and their means are over the cations. The mean bond length averages each kind of bond's median. The formation energy is from the elements' crystals and molecules, whose runs had their own cutoff and k-meshes, with no correction. The electrons' responses are plain r²SCAN's. The spectrum is of independent electrons on a finer mesh, with the empty bands raised by HSE06's shift. Tauc's line is fitted where α is 30,000 to 200,000 per cm, and no gap is given where it ends well below the cells' lowest transitions. The index is at 633 nm, from ε∞ in a finite field, with that spectrum's dispersion.", "check_against_measurements": {"summary": "Against measurements on dense films and bulk glasses of oxides and oxynitrides, this method's mean error, and its root-mean-square error in a change, were: density 1% low and 5% (45 cases); Young's modulus 18% low and 21% (29 cases); index 1% high and 3% (34 cases); dielectric constant κ 3% low and 37% (76 cases); Tauc gap 13% low and 23% (31 cases, and 1 with no value). Over amorphous materials of all sorts, they were 1% high and 2% for 50 bond lengths, and 1% high and 13% for 53 coordination numbers. No formation energy or thermal conductivity was compared.", "properties": {"density": {"bar": "met", "least_change_taken_as_resolved": "12%"}, "Young's modulus": {"bar": "missed, with an error in a change of 21% (23% among films), against a bar of 11% and 64% for predicting no change", "least_change_taken_as_resolved": "26%"}, "refractive index": {"bar": "missed, with an error in a change of 4.1% among films, against a bar of 3.5% and 19% for predicting no change", "least_change_taken_as_resolved": "7%"}, "dielectric constant κ": {"bar": "missed, with an error in a change of 37% (45% among films), against a bar of 15% and 90% for predicting no change", "least_change_taken_as_resolved": "57%"}, "Tauc gap": {"bar": "missed, with an error in a change of 23%, against a bar of 9% and 39% for predicting no change", "least_change_taken_as_resolved": "26%"}, "mean bond length": {"bar": "missed, with an error in a change of 2.7% among films, against a bar of 2% and 22% for predicting no change", "least_change_taken_as_resolved": "4%"}, "mean coordination number": {"bar": "missed, with an error in a change of 13% (15% among films), against a bar of 10% and 69% for predicting no change", "least_change_taken_as_resolved": "17%"}}}, "known_limit": "In the comparison with measurements, five of nine films with much La or Zr had a calculated κ of 1.6 to 1.8 times the measured one, though two of LaLuO₃ had a third too little. So a rise in κ that comes from adding either may not be real.", "atoms_in_the_cell": {"Hf": 5, "N": 6, "O": 57, "Si": 7, "Zr": 21}, "density_g_per_cm3": 5.543, "youngs_modulus_gpa": 120.295, "mean_coordination": 5.727, "mean_bond_length_angstrom": 2.06, "formation_energy_ev_per_atom": -3.319, "static_dielectric_constant": 19.135, "refractive_index": 2.117, "tauc_gap_ev": 4.57, "bulk_modulus_gpa": 110.032, "shear_modulus_gpa": 45.643, "electronic_dielectric_constant": 4.319, "hse06_gap_between_levels_at_gamma_ev": 4.293, "failures": [], "structure_from_the_learned_potential": {"cubic_cell_side_angstrom": 10.634, "positions_angstrom": {"Hf": [[2.412, 5.57, 10.013], [3.903, 6.235, 2.849], [7.924, 7.92, 9.104], [5.0, 7.588, 10.622], [2.058, 6.652, 6.818]], "N": [[8.893, 6.865, 7.673], [6.863, 8.83, 3.272], [6.072, 3.766, 10.59], [8.911, 3.466, 0.452], [4.237, 9.984, 4.007], [5.632, 6.045, 4.218]], "O": [[3.573, 3.981, 9.226], [8.53, 6.494, 4.992], [1.491, 2.416, 8.638], [1.512, 1.984, 4.139], [6.233, 5.683, 6.906], [2.151, 5.115, 3.086], [7.908, 9.425, 7.146], [5.522, 0.045, 6.754], [7.494, 4.303, 8.565], [3.582, 9.127, 10.288], [2.073, 9.708, 2.376], [3.91, 6.617, 6.268], [3.346, 1.717, 2.403], [2.033, 8.153, 8.182], [8.886, 6.807, 0.096], [10.478, 9.754, 6.642], [1.78, 4.896, 5.616], [10.572, 3.847, 2.984], [9.211, 9.519, 9.42], [1.511, 5.294, 8.166], [4.534, 8.202, 2.039], [0.878, 1.436, 0.976], [9.532, 9.425, 4.313], [6.534, 6.408, 9.714], [3.109, 0.013, 8.194], [5.36, 2.797, 7.835], [7.817, 1.563, 7.762], [7.757, 4.701, 2.735], [6.024, 8.155, 5.891], [2.797, 2.207, 6.436], [1.938, 10.083, 4.93], [9.677, 1.232, 3.261], [10.423, 1.65, 6.462], [7.273, 3.635, 5.541], [4.562, 4.051, 2.478], [5.989, 8.568, 8.485], [7.677, 0.78, 5.125], [0.888, 6.575, 0.32], [3.696, 6.188, 0.881], [6.819, 2.326, 2.584], [4.067, 6.471, 9.119], [10.222, 8.727, 1.287], [1.332, 10.076, 10.001], [6.729, 8.907, 0.176], [5.569, 10.633, 1.766], [5.04, 2.356, 4.771], [6.329, 6.479, 1.589], [10.001, 4.375, 5.662], [6.482, 1.057, 10.34], [0.51, 7.171, 5.591], [3.842, 1.543, 10.497], [8.244, 0.147, 1.316], [9.953, 3.815, 8.245], [9.803, 6.55, 2.568], [1.615, 3.95, 0.476], [2.717, 7.576, 3.892], [9.602, 1.357, 9.609]], "Si": [[6.787, 10.423, 0.645], [10.212, 7.12, 1.066], [2.737, 9.184, 3.78], [6.221, 9.273, 7.055], [5.448, 6.629, 5.835], [5.311, 9.362, 2.887], [2.531, 9.414, 9.021]], "Zr": [[9.38, 8.073, 6.094], [0.912, 3.449, 6.835], [0.146, 3.061, 9.957], [3.344, 1.237, 4.671], [8.092, 10.484, 3.502], [8.435, 5.011, 6.881], [5.166, 2.431, 1.23], [0.311, 5.526, 4.258], [1.832, 3.242, 2.409], [7.479, 5.212, 0.522], [10.167, 10.423, 0.37], [6.111, 3.941, 3.897], [7.654, 2.566, 9.548], [9.361, 0.287, 7.801], [3.507, 1.993, 8.393], [7.513, 6.89, 3.265], [2.647, 0.25, 0.896], [6.422, 1.836, 6.279], [8.863, 2.947, 2.407], [0.165, 0.452, 4.897], [5.378, 4.809, 8.714]]}}, "structure_relaxed_by_dft": {"cubic_cell_side_angstrom": 10.622, "positions_angstrom": {"Hf": [[2.415, 5.577, 9.996], [3.894, 6.214, 2.832], [7.922, 7.924, 9.101], [4.996, 7.582, 10.593], [2.047, 6.636, 6.808]], "N": [[8.895, 6.855, 7.675], [6.849, 8.822, 3.253], [6.067, 3.766, 10.577], [8.903, 3.465, 0.445], [4.222, 9.964, 4.004], [5.621, 6.041, 4.212]], "O": [[3.579, 3.976, 9.219], [8.494, 6.486, 4.998], [1.501, 2.412, 8.619], [1.495, 1.989, 4.158], [6.227, 5.663, 6.889], [2.14, 5.088, 3.064], [7.894, 9.41, 7.176], [5.512, 0.049, 6.754], [7.496, 4.322, 8.584], [3.562, 9.114, 10.283], [2.043, 9.698, 2.392], [3.911, 6.64, 6.279], [3.342, 1.723, 2.42], [1.997, 8.125, 8.196], [8.88, 6.814, 0.1], [10.457, 9.739, 6.629], [1.816, 4.898, 5.61], [10.547, 3.833, 2.982], [9.205, 9.517, 9.436], [1.5, 5.273, 8.159], [4.513, 8.184, 2.03], [0.905, 1.453, 0.989], [9.533, 9.385, 4.287], [6.533, 6.407, 9.7], [3.087, 0.005, 8.184], [5.376, 2.787, 7.824], [7.832, 1.571, 7.748], [7.747, 4.698, 2.727], [6.039, 8.145, 5.889], [2.821, 2.219, 6.428], [1.93, 10.073, 4.943], [9.686, 1.199, 3.208], [10.424, 1.646, 6.464], [7.284, 3.617, 5.528], [4.571, 4.068, 2.475], [5.957, 8.546, 8.488], [7.72, 0.768, 5.133], [0.897, 6.593, 0.322], [3.701, 6.168, 0.863], [6.804, 2.315, 2.583], [4.062, 6.475, 9.091], [10.202, 8.737, 1.308], [1.319, 10.074, 10.01], [6.712, 8.893, 0.173], [5.522, 10.618, 1.74], [5.049, 2.349, 4.763], [6.318, 6.48, 1.589], [10.015, 4.383, 5.641], [6.455, 1.053, 10.298], [0.5, 7.158, 5.585], [3.83, 1.545, 10.502], [8.203, 0.154, 1.314], [9.928, 3.812, 8.213], [9.809, 6.539, 2.566], [1.602, 3.967, 0.46], [2.7, 7.551, 3.891], [9.601, 1.367, 9.61]], "Si": [[6.753, 10.417, 0.629], [10.205, 7.132, 1.067], [2.721, 9.166, 3.792], [6.207, 9.26, 7.064], [5.443, 6.623, 5.828], [5.29, 9.347, 2.878], [2.499, 9.399, 9.019]], "Zr": [[9.358, 8.06, 6.081], [0.931, 3.444, 6.805], [0.148, 3.087, 9.915], [3.346, 1.242, 4.661], [8.097, 10.449, 3.493], [8.441, 4.998, 6.876], [5.146, 2.438, 1.233], [0.349, 5.525, 4.222], [1.795, 3.202, 2.379], [7.476, 5.206, 0.512], [10.147, 10.45, 0.414], [6.109, 3.939, 3.9], [7.641, 2.563, 9.527], [9.364, 0.283, 7.81], [3.512, 1.985, 8.394], [7.507, 6.882, 3.257], [2.663, 0.221, 0.905], [6.435, 1.825, 6.27], [8.845, 2.932, 2.4], [0.161, 0.454, 4.892], [5.373, 4.812, 8.694]]}}, "run_times": ["melt and quench on the learned potential PET-MAD-S 1.6 (with VASP's single points, to correct its pressure), 6 runs (96 to 104 atoms): 5,183 to 6,110 s each on 4 vCPUs (Intel Xeon).", "r²SCAN+rVV10 relaxation in VASP, 6 runs (96 to 104 atoms): 220 to 741 s each on 16 vCPUs (AMD EPYC, Intel Xeon).", "r²SCAN response to a field in VASP, 4 runs (96 to 104 atoms): 852 to 3,499 s each on 16 vCPUs (AMD EPYC, Intel Xeon).", "r²SCAN+rVV10 force constants in VASP, 4 runs (96 to 104 atoms): 635 to 858 s each on 16 vCPUs (AMD EPYC).", "r²SCAN+rVV10 elastic constants in VASP, 6 runs (96 to 104 atoms): 802 to 991 s each on 16 vCPUs (AMD EPYC, Intel Xeon).", "HSE06 levels in VASP, 4 runs (96 to 104 atoms): 225 to 279 s each on 16 vCPUs (AMD EPYC, Intel Xeon).", "r²SCAN optical spectrum in VASP, 4 runs (96 to 104 atoms): 644 to 1,209 s each on 16 vCPUs (AMD EPYC, Intel Xeon)."]}